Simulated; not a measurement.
{"formula": "YCoFeO5", "space_group": "P2_1/c", "property": "effective masses", "method": {"name": "r²SCAN+U without spin–orbit coupling or phonons, as the bare bands' conductivity masses, averaged over each edge's carriers at 300 K", "program": "The DFT code and BoltzTraP2 26.3.1"}, "notes": ["A carrier's mass is the harmonic mean over directions.", "The distance to the next band is the least at one k-point, among the states within 0.1 eV of the edge.", "The moments are held in their order, which a real crystal may have lost at 300 K. Another order, even of nearly the same energy, can halve or double a heavy mass.", "Values are capped at 50 mₑ. A heavier mass is only rough, and the interpolation's noise can make it far too light.", "These masses can depend strongly on the U, and with the same U two codes differed by a quarter in one of our tests. Real carriers in such a crystal may hop as small polarons, which are left out.", "The remaining notes are on the crystal's structure and ground state.", "In our tests on oxides, the gap in r²SCAN with a U missed measured ones by 0.5 eV on average, and was about as often too wide as too narrow.", "r²SCAN+U can choose the wrong magnetic order, or give one to a crystal that really has none.", "With a U, an order of the d orbitals can distort a crystal far more than it really does."], "caution": "Some of these results are doubtful; see the notes after them.", "structure": {"cell": {"a": 5.674, "b": 7.24, "c": 8.473, "beta": 90.16}, "sites": [["Y", "4e", 0.0017, 0.1351, 0.1698], ["Co", "4e", 0.25, 0.501, 0.9998], ["Fe", "4e", 0.4994, 0.1116, 0.8539], ["O", "4e", 0.0054, 0.1583, 0.4438], ["O", "4e", 0.241, 0.1031, 0.7027], ["O", "4e", 0.2434, 0.6036, 0.7985], ["O", "4e", 0.2664, 0.5005, 0.5002], ["O", "4e", 0.4954, 0.6478, 0.0663]], "relaxed_in": "r²SCAN+U (U = 2.3 eV on Co and 2.5 eV on Fe)", "starting_structure": "a guess, made by putting other elements into another crystal's structure, and relaxing or resizing it with learned potentials"}, "values": {"electron_mass_mₑ": 16, "electron_masses_by_direction_mₑ": {"at 11° from c": 6.8, "at 11° from the normal to the bc plane": 32, "along b": "over 50"}, "electron_density_of_states_mass_mₑ": 12, "effective_density_of_conduction_states_at_300_K_per_cm3": 1e+21, "distance_to_the_next_conduction_band_of_its_spin_eV": 0.0, "hole_mass_mₑ": 1.4, "hole_masses_by_direction_mₑ": {"at 9° from the normal to the ab plane": 0.82, "at 9° from a": 1.2, "along b": 10}, "hole_density_of_states_mass_mₑ": 2.0, "effective_density_of_valence_states_at_300_K_per_cm3": 6.9e+19, "distance_to_the_next_valence_band_of_its_spin_eV": 0.0}, "ground_state": {"method": "r²SCAN+U", "program": "dft", "energy_above_hull_meV_per_atom": 8, "magnetic_order": "antiferromagnetic"}, "notes_on_the_results": {"notes": ["Electrons: 6.82 mₑ at 11° from c, 32.1 at 11° from the normal to the bc plane and 64 along b, with a harmonic mean of 15.5. Their density-of-states mass, with all bands and valleys, is 12.0 mₑ. At the edge's own wavevector, the next band of its spin lies 0.05 eV higher. Among the states within 0.1 eV of the edge, that vertical distance falls to zero.", "The gap of these bands, 1.02 eV, is well under HSE06's, 1.91, but HSE06 can overstate the gaps of such compounds, so either may be the nearer.", "The magnetic cell is twice as large as the crystal's primitive cell. That folds the bands, so the next band can be the same one, brought from another wavevector.", "The remaining notes are on the crystal's structure and ground state.", "The crystal's structure is within 0.1 Å of space group Pbam.", "The crystal's relaxation began in space group Pbam with 32 atoms in the primitive cell, and didn't keep that symmetry."], "on_the_method": {"known_error": "We have no test on magnets or on bands as narrow as its electrons', whose masses depend strongly on the functional and the U, and whose real carriers often hop as small polarons."}}, "run_times": {"this_property": ["r²SCAN+U single point with band energies, 10 runs (64 atoms, 64 k-points, spin-polarised): from 68 s (bands at 1 k-point) to 5.8 min (bands at 160 k-points) on 16 vCPUs (AMD EPYC), summing to 40 min.", "BoltzTraP2, band interpolation and Boltzmann transport (64 atoms, 28 bands, 504 irreducible k-points): 13 s on 4 vCPUs (Intel Xeon).", "Together these used 11 vCPU-hours."]}}